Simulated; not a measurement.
{"series": "A molecule parts over two of the surface's atoms (the etchant: HF; the surface: fluorinated rutile SnO₂(110), with 4.7 terminal F and 4.7 bridging F per nm²; the site: 2; the cation's halogens: F₂; the atoms to which its halves are drawn: Sn and O)", "what_changes": "the proton's relay", "about": "These values are gathered from the members' own records, and the series may have further members that aren't given here. A pair of members is compared in the methods that have both. The methods disagree on it if two put it in opposite orders, each by more than any stated margin, and it's otherwise too close to tell if one is within that margin. Signs are counted likewise. A percentage is null where the mean size is within the margin. Agreement between methods doesn't show that they're right.", "quantities": [{"quantity": "the largest rise on the whole way from the reactants to the products, any desorption included, in eV", "methods_and_checks": ["Plane-wave PAW DFT on slabs in VASP 6.6.1, with no zero-point terms. A learned potential proposed the structures, r²SCAN+rVV10 converged them, and any other method is a single point on those. This sort of step hasn't been checked against measurements. Where 17 saddles from the same search were set against experiments, mostly for small molecules on silicon and metals, r²SCAN+rVV10's energy from the gas was off by 0.38 eV on average (70% of their mean size), and too low in 16. These checks, and any counts of repeated searches, are from calculations in our DFT code, another code. The quickest 26 of 28 steps that were searched afresh in both codes had the same sort of outcome, though in one a search found only a part of the path. Their r²SCAN+rVV10 barriers and other energies differed by a mean 0.018 eV (under 2%), and by at most 0.05 eV but for two reaction energies (0.13 and 0.28 eV), whose searches probably found different products. The other 2 weren't compared. RPBE has no dispersion term, so can put a state that dispersion binds, as it does a large adsorbed molecule, far too high. The methods' agreement is therefore also counted without it."], "members": [{"member": "HF", "note": "Its own record lists a doubt. It includes the relay's own desorption.", "r²SCAN+rVV10": 1.86, "HSE06-D3(BJ)": 1.81, "rev-vdW-DF2": 1.76, "RPBE": 1.72}, {"member": "H₂O", "note": "No saddle was found. Its own record lists a doubt. Its path starts with one bond already parted, for which no saddle was located.", "r²SCAN+rVV10": 2.47, "HSE06-D3(BJ)": 2.39, "rev-vdW-DF2": 2.38, "RPBE": 2.05}], "agreement": {"margin": 0.03, "all methods but RPBE": {"on_each_member's_sign": {"agree": 2, "disagree": 0}, "on_each_pair's_order": {"agree": 1, "disagree": 0}}, "all methods": {"on_each_member's_sign": {"agree": 2, "disagree": 0}, "on_each_pair's_order": {"agree": 1, "disagree": 0}}, "HSE06-D3(BJ) against r²SCAN+rVV10": {"on_each_member's_sign": {"agree": 2, "disagree": 0}, "on_each_pair's_order": {"agree": 1, "disagree": 0}, "mean_difference": -0.065, "mean_absolute_difference_as_percent_of_the_mean_size": 3.0, "mean_absolute_difference_in_changes_between_members_as_percent_of_their_mean_size": 4.9}, "rev-vdW-DF2 against r²SCAN+rVV10": {"on_each_member's_sign": {"agree": 2, "disagree": 0}, "on_each_pair's_order": {"agree": 1, "disagree": 0}, "mean_difference": -0.095, "mean_absolute_difference_as_percent_of_the_mean_size": 4.4, "mean_absolute_difference_in_changes_between_members_as_percent_of_their_mean_size": 1.6}, "RPBE against r²SCAN+rVV10": {"on_each_member's_sign": {"agree": 2, "disagree": 0}, "on_each_pair's_order": {"agree": 1, "disagree": 0}, "mean_difference": -0.28, "mean_absolute_difference_as_percent_of_the_mean_size": 12.9, "mean_absolute_difference_in_changes_between_members_as_percent_of_their_mean_size": 45.9}}}, {"quantity": "the reaction energy, in eV", "methods_and_checks": ["Plane-wave PAW DFT on slabs in VASP 6.6.1, with no zero-point terms. A learned potential proposed the structures, r²SCAN+rVV10 converged them, and any other method is a single point on those. This sort of step hasn't been checked against measurements. Where 17 saddles from the same search were set against experiments, mostly for small molecules on silicon and metals, r²SCAN+rVV10's energy from the gas was off by 0.38 eV on average (70% of their mean size), and too low in 16. These checks, and any counts of repeated searches, are from calculations in our DFT code, another code. The quickest 26 of 28 steps that were searched afresh in both codes had the same sort of outcome, though in one a search found only a part of the path. Their r²SCAN+rVV10 barriers and other energies differed by a mean 0.018 eV (under 2%), and by at most 0.05 eV but for two reaction energies (0.13 and 0.28 eV), whose searches probably found different products. The other 2 weren't compared. RPBE has no dispersion term, so can put a state that dispersion binds, as it does a large adsorbed molecule, far too high. The methods' agreement is therefore also counted without it. A relay comes back unchanged, so it can't change this energy. Any differences here only show which forms of the surface and the product each case's search found."], "members": [{"member": "HF", "note": "Its own record lists a doubt.", "r²SCAN+rVV10": 0.88, "HSE06-D3(BJ)": 1.04, "rev-vdW-DF2": 1.08, "RPBE": 1.72}, {"member": "H₂O", "note": "Its own record lists a doubt.", "r²SCAN+rVV10": 0.88, "HSE06-D3(BJ)": 1.04, "rev-vdW-DF2": 1.08, "RPBE": 1.72}], "agreement": {"margin": 0.03, "all methods but RPBE": {"on_each_member's_sign": {"agree": 2, "disagree": 0}, "on_each_pair's_order": {"agree": 0, "disagree": 0, "too_close_to_tell": 1}}, "all methods": {"on_each_member's_sign": {"agree": 2, "disagree": 0}, "on_each_pair's_order": {"agree": 0, "disagree": 0, "too_close_to_tell": 1}}, "HSE06-D3(BJ) against r²SCAN+rVV10": {"on_each_member's_sign": {"agree": 2, "disagree": 0}, "on_each_pair's_order": {"agree": 0, "disagree": 0, "too_close_to_tell": 1}, "mean_difference": 0.16, "mean_absolute_difference_as_percent_of_the_mean_size": 18.2, "mean_absolute_difference_in_changes_between_members_as_percent_of_their_mean_size": null}, "rev-vdW-DF2 against r²SCAN+rVV10": {"on_each_member's_sign": {"agree": 2, "disagree": 0}, "on_each_pair's_order": {"agree": 0, "disagree": 0, "too_close_to_tell": 1}, "mean_difference": 0.2, "mean_absolute_difference_as_percent_of_the_mean_size": 22.7, "mean_absolute_difference_in_changes_between_members_as_percent_of_their_mean_size": null}, "RPBE against r²SCAN+rVV10": {"on_each_member's_sign": {"agree": 2, "disagree": 0}, "on_each_pair's_order": {"agree": 0, "disagree": 0, "too_close_to_tell": 1}, "mean_difference": 0.84, "mean_absolute_difference_as_percent_of_the_mean_size": 95.5, "mean_absolute_difference_in_changes_between_members_as_percent_of_their_mean_size": null}}}]}